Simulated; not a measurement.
{"formula": "Fe2RhAu", "space_group": "I4/mmm", "property": "Bader charges", "method": {"name": "r²SCAN, with Bader's analysis of the density", "program": "our DFT code", "known_error": "In our tests on over 100 crystals, our DFT code's and VASP's mean charges of an element differed by 0.01 e in the median, and by about 0.3 e at most, in perchlorates, where our DFT code's match a calculation with all the electrons."}, "notes": ["A Bader charge is not an oxidation state: in a salt it's usually smaller, and in an alloy it also counts how the atoms share the space.", "Our own script averages the atoms' charges, and gives any maximum of the density on a bond between two like atoms of a non-metal or metalloid to those atoms.", "Electrons between the atoms, as in an electride, count as an atom's unless the density has a maximum there.", "The values leave out spin–orbit coupling.", "The remaining notes are on the crystal's structure and ground state.", "r²SCAN puts the magnetic metals Cr, Fe and Co too low in energy beside many of their compounds, so one that has been made can seem unstable, most of all where that element is among its competing phases.", "The magnetic orders were compared without spin–orbit coupling, which is strong on Rh, and can change which is lowest.", "r²SCAN can give a metal moments that are too large, or that the real one lacks, and can choose the wrong order."], "values": {"mean_charges_e": {"Fe": 0.64, "Rh": -0.48, "Au": -0.8}, "mean_basin_volumes_Å3": {"Fe": 10.8, "Rh": 16.2, "Au": 18.3}}, "structure": {"cell": {"a": 3.884, "c": 7.434}, "sites": [["Fe", "4d", 0, 0.5, 0.25], ["Rh", "2a", 0, 0, 0], ["Au", "2b", 0, 0, 0.5]], "relaxed_in": "r²SCAN", "starting_structure": "a calculated one from the Alexandria database"}, "ground_state": {"method": "r²SCAN", "program": "our DFT code", "energy_above_hull_meV_per_atom": 94, "magnetic_order": "ferromagnetic"}, "run_times": {"this_property": ["Our DFT code, r²SCAN single point with Bader charges (4 atoms, 3,888 k-points, spin-polarised): 91 s on 4 vCPUs (AMD EPYC)."]}}